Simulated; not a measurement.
{"formula": "SrAcCrO4", "space_group": "I4mm", "property": "altermagnetism and spin splitting", "method": {"name": "r²SCAN+U (U = 1 eV on Cr)", "program": "dft", "known_error": "Its classing of a given order agreed with a second analysis for all 137 antiferromagnets in our tests, so it is as sure as the calculated order and structure."}, "notes": ["In the calculated order, spins are opposed in all of the Cr–Cr pairs at 3.91 Å and in none at 5.53 Å. The real crystal's pattern can be another.", "The values leave out spin–orbit coupling.", "The remaining notes are on the crystal's structure and ground state.", "In our tests on oxides, the gap in r²SCAN with a U missed measured ones by 0.5 eV on average, and was about as often too wide as too narrow.", "r²SCAN+U can choose the wrong magnetic order, or give one to a crystal that really has none."], "structure": {"cell": {"a": 3.908, "c": 12.706}, "sites": [["Sr", "2a", 0, 0, 0], ["Cr", "2a", 0, 0, 0.3661], ["Ac", "2a", 0, 0, 0.7189], ["O", "2a", 0, 0, 0.1982], ["O", "2a", 0, 0, 0.5247], ["O", "4b", 0, 0.5, 0.3591]], "relaxed_in": "r²SCAN+U (U = 1 eV on Cr)", "starting_structure": "a calculated one, made by putting other elements into a structure from the Materials Project or the Crystallography Open Database and relaxing it with the learned potential PET-OMat"}, "values": {"is_altermagnet": false, "largest_spin_moment_within_a_sphere_μB": 2.35}, "ground_state": {"method": "r²SCAN+U", "program": "dft", "energy_above_hull_meV_per_atom": 0, "magnetic_order": "antiferromagnetic"}, "notes_on_the_results": {"notes": ["It isn't an altermagnet, since a translation takes one spin's atoms to the other's, which makes the two spins' bands the same at every k-point. None of the orders that were searched is one."]}}